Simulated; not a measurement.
{"formula": "LiZn2ReN4", "space_group": "Pmn2_1", "property": "band gap", "method": {"name": "HSE06, without phonons or spin–orbit coupling, but for the values that name the coupling", "program": "dft", "known_error": "In our tests on 150 semiconductors to which it gave 1 to 4 eV, HSE06 missed the measured gap by 0.3 eV on average, and was up to about 1 eV too narrow in ionic ones."}, "notes": ["HSE06's band edges were sought on its k-mesh, at points where the ground state's bands lie at or near their edges, and where its own levels pointed to a narrower gap. So a place that symmetry doesn't fix is usually taken from those bands, and is only rough.", "The change that spin–orbit coupling makes to the gap is from HSE06 made self-consistent with it.", "Coordinates of k are in the reciprocal axes of the conventional cell."], "structure": {"cell": {"a": 6.571, "b": 5.559, "c": 5.28}, "sites": [["Li", "2a", 0, 0.1633, 0], ["Zn", "4b", 0.2468, 0.3295, 0.4922], ["Re", "2a", 0, 0.8252, 0.4927], ["N", "2a", 0, 0.1375, 0.5965], ["N", "2a", 0, 0.8102, 0.1503], ["N", "4b", 0.2258, 0.6739, 0.6105]], "relaxed_in": "r²SCAN", "starting_structure": "a calculated one from the Alexandria database"}, "values": {"band_gap_eV": 3.01, "gap_type": "indirect", "valence_top_at": "zone-boundary point k = (0, 0.5, 0)", "conduction_bottom_at": "zone-boundary point k = (0.5, 0.5, 0.5)", "least_direct_gap_eV": 3.37, "least_direct_gap_at": "near k = (0.5, 0.33, 0.42)", "band_gap_with_spin_orbit_eV": 2.97, "least_direct_gap_with_spin_orbit_eV": 3.35}, "ground_state": {"method": "r²SCAN", "program": "dft", "energy_above_hull_meV_per_atom": 0, "band_gap_eV": 2.23, "band_gap_with_spin_orbit_eV": 2.19, "magnetic_order": "none"}, "run_times": {"this_property": ["HSE06 single point with band energies, 2 runs (16 atoms): 20 s (54 k-points, bands at 6 k-points) and 23 s (24 k-points, bands at 3 k-points) on 16 vCPUs (Intel Xeon).", "HSE06+SOC single point with band energies (16 atoms, 24 k-points, bands at 3 k-points): 67 s on 16 vCPUs (AMD EPYC).", "Together these used 29 vCPU-minutes."]}}